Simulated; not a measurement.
{"formula": "FeSb2S4", "space_group": "Pnma", "property": "sound speeds, the Debye temperature, and rough estimates of the thermal conductivity", "method": {"name": "Christoffel's equation for sound, starting from the crystal as relaxed in AM05", "program": "VASP 6.6.1", "run_in": "AM05", "by_quantity": ["Debye temperature, longitudinal speed of sound, transverse speed of sound: AM05, from the elastic constants"], "in_general": "The elastic constants, from strained cells in the ground state's own method, give the speeds and the Debye temperature. Cahill's model gives the conductivity of a glass, and Slack's formula a rough one for the crystal, with no scattering calculated and the anharmonicity guessed from Poisson's ratio. In our test on 51 measured crystals, with r²SCAN's elastic constants, Slack's was typically off by a factor of 2.6, either way. The ground state's own program gives the stresses. Our own scripts fit the elastic constants to them, and apply the published formulas."}, "structure": {"cell": {"a": 11.04, "b": 3.584, "c": 13.458}, "sites": [["Fe", "4c", 0.1667, 0.25, 0.1586], ["Sb", "4c", 0.0327, 0.25, 0.6076], ["Sb", "4c", 0.3505, 0.25, 0.417], ["S", "4c", 0.0962, 0.25, 0.3098], ["S", "4c", 0.2188, 0.25, 0.7149], ["S", "4c", 0.2672, 0.25, 0.015], ["S", "4c", 0.4394, 0.25, 0.5972]], "relaxed_in": "AM05", "starting_structure": "a measured one from the Crystallography Open Database"}, "values": {"longitudinal_sound_speed_of_a_polycrystal_in_km/s": 4.27, "shear_sound_speed_of_a_polycrystal_in_km/s": 2.42, "Debye_mean_of_the_sound_speeds_in_km/s": 2.66, "highest_sound_speed_in_any_direction_in_km/s": 5.29, "lowest_sound_speed_in_any_direction_in_km/s": 2.12, "acoustic_impedance_of_a_polycrystal_in_MRayl": 22.8, "Debye_temperature_from_the_elastic_constants_in_K": 297, "least_lattice_thermal_conductivity_at_300_K_by_Cahill's_model_in_W/(m_K)": 0.67, "lattice_thermal_conductivity_at_300_K_by_Slack's_formula_in_W/(m_K)": 2.0}, "notes_on_the_results": {"notes": ["Sound, from the elastic constants by VASP's AM05: in a polycrystal 4.27 km/s lengthwise and 2.42 in shear, from a bulk modulus of 55.6 GPa, a shear modulus of 31.3 GPa and a density of 5.33 g/cm³. Its acoustic impedance is 22.8 MRayl.", "The three waves' speeds in km/s are 3.95, 2.62 and 2.21 along a; 5.29, 2.62 and 2.56 along b; 3.68, 2.56 and 2.21 along c. Over all directions they range from 2.12 to 5.29.", "Debye temperature: 297 K, from a mean speed of 2.66 km/s, which is over the single crystal's directions and weights the slowest waves most.", "Cahill's model gives 0.67 W/(m K) at 300 K for the conductivity that its lattice would have as a glass, which is roughly the least that it could have.", "Slack's formula gives 2 W/(m K) at 300 K, for 28 atoms in the primitive cell and a Grüneisen parameter of 1.57, which is only guessed from Poisson's ratio, 0.26. No scattering of phonons was calculated."]}, "run_times": {"this_calculation": ["The learned potential PET-OMat, finite-difference Hessian to precondition DFT's relaxation, 7 runs (28 atoms): 13 to 24 s each on 4 vCPUs (AMD EPYC), summing to 2.5 min.", "VASP, AM05 relaxation in a fixed cell for the elastic constants, 7 runs (28 atoms, 480 k-points): from 74 min (2 steps) to 6.2 h (4 steps) on 32 vCPUs, summing to 26 h.", "VASP, AM05 single point for the elastic constants (28 atoms, 480 k-points): 63 min on 32 vCPUs (AMD EPYC).", "Together these used 858 vCPU-hours."]}}